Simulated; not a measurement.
{"formula": "Tl2PtBr4Cl2", "space_group": "C2/m", "property": "electric field gradients and quadrupole couplings", "method": {"name": "r²SCAN+rVV10", "program": "dft", "known_error": "In our tests on 74 crystals, 83 quadrupole couplings of various elements lay typically 10% from the measured ones, and within 25% four times in five, though small ones can be far off."}, "notes": ["The gradients are for atoms at rest. Vzz is the tensor's principal value of largest size. A coupling is the size of eQVzz/h, for the isotope's tabulated quadrupole moment Q (Stone, IAEA, INDC(NDS)-0833, 2021).", "Spin–orbit coupling is left out, which can move the gradients at and beside Tl and Pt. In our tests it moved some heavy elements' by next to nothing, and Bi's in Bi₂Se₃ by over half.", "We haven't compared a gradient at Tl with measurement, so the known error doesn't cover it.", "The remaining notes are on the crystal's structure and ground state.", "In our tests on compounds of Rh, Ir, Pd, Pt or Au with oxygen or a halogen, the gap in r²SCAN+rVV10 was typically 30 to 50% narrower than HSE06's, which may itself be too wide."], "values": {"sites": {"Tl": {"Vzz_1e21_V_per_m2": 1.93, "asymmetry": 0.17}, "Pt": {"Vzz_1e21_V_per_m2": null}, "Br": {"Vzz_1e21_V_per_m2": 53.3, "asymmetry": 0.03, "isotope": "79Br", "quadrupole_coupling_size_MHz": 398, "highest_NQR_line_MHz": 199}, "Cl": {"Vzz_1e21_V_per_m2": 26.1, "asymmetry": 0.0, "Vzz_axis": "towards a neighbouring Pt", "isotope": "35Cl", "quadrupole_coupling_size_MHz": 51.6, "highest_NQR_line_MHz": 25.8}}}, "structure": {"cell": {"a": 12.092, "b": 7.16, "c": 7.246, "beta": 126.54}, "sites": [["Tl", "4i", 0.2493, 0, 0.7323], ["Pt", "2a", 0, 0, 0], ["Br", "8j", 0.0156, 0.2438, 0.7742], ["Cl", "4i", 0.2389, 0, 0.2655]], "relaxed_in": "r²SCAN+rVV10", "starting_structure": "a calculated one from the Alexandria database"}, "ground_state": {"method": "r²SCAN+rVV10", "program": "dft", "energy_above_hull_meV_per_atom": 2, "magnetic_order": "none"}, "notes_on_the_results": {"notes": ["In 10²¹ V/m², Vzz comes out as −3.24 (asymmetry 0.14) at Pt. That isn't given as a value, since it's what is left of large parts that cancel, on which our codes have disagreed.", "By Löwdin's projections, Cl's p orbital along the axis of Vzz holds 1.52 electrons, and the two across it 1.92 each on average. These counts move charge from anions to cations, so they compare only between sites with like neighbours, and to about 0.03 electron. In our tests such counts followed large changes of a gradient, but not always those of about 10%."]}, "run_times": {"this_property": ["r²SCAN+rVV10 single point with electric field gradients (9 atoms, 144 k-points): 28 s on 4 vCPUs (Intel Xeon).", "r²SCAN+rVV10 single point (9 atoms, 144 k-points): 31 s on 4 vCPUs (Intel Xeon).", "Together these used 3.9 vCPU-minutes."]}}